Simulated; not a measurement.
{"formula": "CdBeS2", "space_group": "Pmc2_1", "property": "effective masses", "method": {"name": "r²SCAN without spin–orbit coupling or phonons, as the bare bands' conductivity masses, averaged over each edge's carriers at 300 K", "program": "The DFT code and BoltzTraP2 26.3.1", "known_error": "In our tests against HSE06 with spin–orbit coupling, r²SCAN's mean masses were 8% off for the electrons of 12 semiconductors and 13% off for the holes of nine, which were mostly too light."}, "notes": ["A carrier's mass is the harmonic mean over directions.", "The distance to the next band is the least at one k-point, among the states within 0.1 eV of the edge.", "The remaining notes are on the crystal's structure and ground state.", "The gap in r²SCAN is typically 20 to 30% too narrow, by our tests."], "structure": {"cell": {"a": 3.695, "b": 6.698, "c": 6.224}, "sites": [["Cd", "2a", 0, 0.1755, 0], ["Be", "2b", 0.5, 0.3453, 0.4942], ["S", "2a", 0, 0.193, 0.4058], ["S", "2b", 0.5, 0.3787, 0.8335]], "relaxed_in": "r²SCAN", "starting_structure": "a calculated one from the Alexandria database"}, "values": {"electron_mass_mₑ": 0.28, "electron_masses_by_direction_mₑ": {"along b": 0.26, "along c": 0.26, "along a": 0.3}, "electron_density_of_states_mass_mₑ": 0.27, "effective_density_of_conduction_states_at_300_K_per_cm3": 3.5e+18, "conduction_bottom_at": "Γ", "distance_to_the_next_conduction_band_eV": 0.65, "hole_mass_mₑ": 0.77, "hole_masses_by_direction_mₑ": {"along a": 0.33, "along b": 2.3, "along c": 2.4}, "hole_density_of_states_mass_mₑ": 1.1, "effective_density_of_valence_states_at_300_K_per_cm3": 3.1e+19, "valence_top_at": "Γ", "distance_to_the_next_valence_band_eV": 0.23}, "ground_state": {"method": "r²SCAN", "program": "dft", "energy_above_hull_meV_per_atom": 63, "magnetic_order": "none"}, "run_times": {"this_property": ["r²SCAN single point with band energies, 3 runs (8 atoms, 60 k-points): from 13 s (bands at 72 k-points) to 16 s (bands at 145 k-points) on 4 vCPUs (AMD EPYC), summing to 43 s.", "r²SCAN single point with band energies, 3 runs (8 atoms, 60 k-points): from 8 s (bands at 320 k-points) to 10 s (bands at 256 k-points) on 16 vCPUs (AMD EPYC), summing to 26 s.", "BoltzTraP2, band interpolation and Boltzmann transport (8 atoms, 5 bands, 630 irreducible k-points): 26 s on 4 vCPUs (AMD EPYC).", "Together these used 12 vCPU-minutes."]}}